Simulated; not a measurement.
{"formula": "TaNbC", "space_group": "C2/m", "property": "surface energy and work function", "of": {"face": "(0 0 1)", "terminations": ["C, with Ta at 0.97 Å beneath it as cut", "Nb, with Nb at 0.41 Å beneath it as cut"]}, "method": {"name": "r²SCAN on a slab", "program": "dft", "known_error": "In our r²SCAN tests, work functions were 0.2 eV too low on average and up to 0.7 (37 faces of 16 crystals), and five elements' mean surface energies within 21% of measurement; compounds' are untested."}, "notes": ["The surface stress is rough: in our test on one face of a metal, it went from 0.8 to 1.9 N/m with the mesh and the thickness.", "The cut breaks 39.7 Ta–Nb (3.05 to 3.12 Å) and 17.0 Nb–C (2.20 Å) bonds per nm², for the two new faces together.", "The slab's two sides differ, so its energy and stress are their means, and any pair of numbers is in the order of the terminations.", "The slab is bare and stoichiometric. A learned potential (PET-OMat) chose its cut and starting positions, from which r²SCAN relaxed it, with its middle held. A reconstruction may have been missed, and no other thickness was tried.", "The values leave out spin–orbit coupling."], "structure": {"cell": {"a": 11.3, "b": 3.121, "c": 5.409, "beta": 118.59}, "sites": [["Ta", "4i", 0.1239, 0, 0.4574], ["Nb", "4i", 0.3758, 0, 0.0427], ["C", "4i", 0.2507, 0, 0.2532]], "relaxed_in": "r²SCAN", "starting_structure": "a calculated one from the Alexandria database", "slab": {"atoms": 18, "thickness_A": 14.2, "surface_cell": {"a": 3.12, "b": 5.86, "gamma": 74.6}}}, "values": {"mean_surface_energy_J_per_m2": 3.67, "work_function_eV": [5.17, 4.3], "mean_tensile_surface_stress_averaged_over_directions_N_per_m": 2.6, "outer_atoms_move_out_from_slab_middle_A": [{"C": -0.12}, {"Nb": -0.1}]}, "ground_state": {"method": "r²SCAN", "program": "dft", "energy_above_hull_meV_per_atom": 4, "magnetic_order": "none"}, "run_times": {"this_property": ["The learned potential PET-OMat, first guess at the structure, which DFT may not use (6 atoms): 7 s on 4 vCPUs (Intel Xeon).", "The learned potential PET-OMat, screening and relaxations of candidate slabs, 3 runs (at most 112 atoms): from 28 s (1 face) to 2.8 min (15 faces) on 16 vCPUs (AMD EPYC), summing to 3.9 min.", "r²SCAN relaxation in a fixed cell, 3 runs (18 atoms, 84 k-points, cell with vacuum): from 14 s (4 steps) to 37 s (6 steps) on 16 vCPUs (AMD EPYC), summing to 70 s.", "r²SCAN single point, 6 runs: from 18 s (6 atoms, 2,520 k-points) to 39 s (18 atoms, 180 k-points, cell with vacuum) on 16 vCPUs (AMD EPYC), summing to 2.4 min.", "Together these used 2.0 vCPU-hours.", "These runs were for 3 cuts of its faces together."]}}